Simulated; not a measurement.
{"property": "capture of carriers at a defect's level", "host": "β-Si₃N₄", "formula": "Si3N4", "space_group": "P6_3/m", "defect": "O on a site of N next to an interstitial H", "symbol": "O_N–H_i", "level": "(-2/-3)", "lies_on": "site 2 of N's 2 kinds (3 Si at a mean 1.74 Å in the crystal)", "series": ["Capture at the levels of O_N–H_i in β-Si₃N₄", "Capture at the (-2/-3) level of O_N in β-Si₃N₄, alone and with a neighbouring defect", "Capture at the (-2/-3) level of H_i in β-Si₃N₄, alone and with a neighbouring defect"], "method": "Every value is calculated by DFT, and not measured, in our plane-wave PAW DFT code. Each is under its method's name: the screened hybrid HSE06; DD-r²SCAN, which is r²SCAN with a share of 1/ε∞ = 0.248 of unscreened exact exchange; the middle-range hybrid HISS; or plain r²SCAN, whose gap is too narrow. The cell has 168 sites, on r²SCAN's lattice, with one mean-value k-point and smooth cutoffs centred on 510 eV (HSE06 and HISS) and 540 eV (DD-r²SCAN and r²SCAN). Each charge's start came from a search of many sites, shapes and spins in r²SCAN and HSE06, on an earlier build. HSE06 relaxed those starts. To find two states that a downhill path joins, one charge's structure is then given the other charge and relaxed. Each method relaxed both states at those spins, and followed each along the line through the minima, with closed shells kept unpolarised. Lower electronic states were searched for at both minima's structures, and not at the other points. The points take a looser SCF tolerance than the default, which moved a test's energy by under 0.2 meV. Where the carrier leaves its orbital on the defect, the difference of the two curves is extended as a straight line. Levels have Kumagai and Oba's correction (Phys. Rev. B 89, 195205), and count from that method's own band edges. The ions beyond the cell are added, as a second vibration that a point charge displaces, to the relaxation energies, Huang–Rhys factors, light, barriers and cross-sections. Cross-sections follow Alkauskas, Yan and Van de Walle (Phys. Rev. B 90, 075202), on each method's anharmonic curves. All take HSE06's electron–phonon coupling with the bands within 26 meV of the edge, uncorrected for the cell's charge, and a point charge's Sommerfeld factor at HSE06's harmonic mean mass. That analysis is by our own code. There is no spin–orbit coupling, dispersion term, vibrational entropy or narrowing of the gap by vibrations.", "lab_check": {"result": "This kind missed most of the marks that were set before it was compared with measurements. Only its levels passed. The figures are HSE06's, mostly for Si, Ge and GaN, and no gate oxide or silicon nitride was checked.", "levels": "Passed in HSE06 and DD-r²SCAN, and missed in the other two. 55 of 57 were found, and missed by 0.13 eV on average (10% of the gap), and by up to 0.67. DD-r²SCAN's missed by 0.13, HISS's by 0.18 and r²SCAN's by 0.28. Differences within a host missed by 0.14 eV, which is 90% of their mean size, though those over 0.2 eV had the right sign in 93% of pairs. The only three in oxides (Ga₂O₃ and ZnO) were all about 0.4 eV too shallow (34 to 71% of their depth). HSE06's gaps of GaN and AlN are 8% too narrow, and the other hybrids' 5 to 16% too wide. Oxides' gaps may be further off.", "relaxation_energies": "Missed. 20 were too large by 0.17 eV on average (53% of the measured mean), as an offset and not a factor, and the other hybrids' were larger still. In GaN about 0.07 eV of that comes from how the measured ones are defined. Changes within a host were good to 28%, and those over 0.1 eV had the right sign in 96% of pairs. Ten phonon energies were 37% too low, largely as they leave out the ions beyond the cell.", "light": "Missed. All 16 energies were too low, by 0.45 eV on average (17%; DD-r²SCAN's missed by 12% and HISS's by 11%) and by up to 1.3 in ZnO, though changes over 0.2 eV within a host all had the right sign. Ten widths in GaN were within 11% on average, but their order was unreliable.", "cross_sections": "Missed badly. 30 of 44 got a value. The 16 that release under three times their relaxation energy were off by a median factor of 10, and by up to 10⁵. The other 14 were off by a median factor of about 6,000, and by up to 10¹⁰ or more, nearly all too low, as were all 7 at attractive centres.", "barriers": "Missed. The cross-sections' own had a value for only 11, which missed by 0.02 eV on average, or as much as their size. Of the 16 classical barriers on the curves, 8 were under 0.1 eV, and the rest were 0.12 to 2.3 eV. So a high barrier or a small cross-section here doesn't show that the real capture is slow."}, "known_error": "A random sample, of 69 levels of 25 defects, was repeated in HSE06 in a cell about twice as large, at one k-point. In gaps over 2 eV the levels moved by 0.3% of the gap on average, the relaxation energies by 1.5% of their mean and the barriers by 5% of theirs. In narrower gaps those were 1.3%, 7% and 27%, the last mostly in a few cases. Cross-sections typically moved under twofold, but at worst by over 10⁵ (in Ge). By the later, fuller set of those repeats, about one in nine distances between the minima, and one in seven Huang–Rhys factors, moved by 10% or more. Searching 26 crossings in all coordinates changed their barriers by about 20% of their mean, and lowered 5 by over 0.1 eV. In a small cell, VASP's HSE06 repeated 172 sums of the two relaxation energies to 0.3% of their mean in the wider gaps, and to 0.5% in the narrower. In one more it ended in another electronic state, and was 55% higher. A barrier that rests on an extended curve is rough. Searching 61 defects again, with three times the random moves, found a lower state at 7 of their 183 stable charges (4%).", "definitions": "Q is the mass-weighted distance along the straight line from the higher charge's minimum (x = 0) to the lower's (x = 1). A charge's relaxation energy is its energy at the other's structure above its own minimum. Its phonon energy is from the cell's curvature along Q about that minimum, and its Huang–Rhys factor counts the phonons in its relaxation. A barrier on the curves is the least classical energy at which the two states meet, with the carrier at its band's edge. Tunnelling or a crossing off the line can make a real activation energy far lower, and a repulsive centre's field adds to it. Marcus's is (released − λ)²/4λ, for the mean relaxation energy λ, where the two are within twofold. A capture is inverted if it releases more than the final charge's relaxation energy. Light's energies are vertical ones, between the level and that band's edge. They're given where they lie in the gap and both charges keep the carrier on the defect, and don't show that it glows. A width is at half height, for a Gaussian. It takes one vibration along the line for all those in the cell, and so is narrower than they would give wherever soft and stiff ones both take part. A cross-section is for direct capture by many phonons alone, into one final structure, and is the coefficient over √(3kT/m), with the density-of-states mass. It leaves out capture through excited or hydrogen-like states, other vibrations, Auger capture and light, so a real one can be far larger. The carrier is taken to be in its band, though many oxides trap holes by themselves. A host's atom between the sites, with an empty site beside it, has sometimes just swung aside by about 1 Å, with its bonds whole. A small v is a vacancy.", "notes_with_values_in_HSE06_unless_they_name_another_method": ["Some of these results are doubtful; see the notes after them."], "band_gap_eV": {"HSE06": 5.77, "DD-r²SCAN": 6.95, "HISS": 6.62, "r²SCAN": 4.99}, "level_above_valence_band_eV": {"HSE06": 5.54, "DD-r²SCAN": 6.12, "HISS": 6.21, "r²SCAN": 4.81}, "distance_between_the_minima_u½Å": {"HSE06": 2.44, "DD-r²SCAN": 2.42, "HISS": 2.45, "r²SCAN": 2.38}, "longest_move_of_an_atom_Å": {"HSE06": 0.24, "DD-r²SCAN": 0.24, "HISS": 0.25, "r²SCAN": 0.24}, "part_of_each_relaxation_energy_from_ions_beyond_the_cell_eV": 0.21, "states": [{"charge": -2, "net_spin_μB": 0, "structure_in_HSE06": "One O lies between the sites, with 2 Si at 1.68 to 1.76 Å and 1 H at 2.17 Å. One H lies between the sites, with 2 Si at 1.62 to 1.66 Å. A 3-fold site of N is empty, 1.39 Å from the O and 1.36 Å from the H. Those two atoms are 2.17 Å apart. Of the host's other atoms, these have drawn together: Si–Si from 3.05 to 2.54 Å and Si–Si from 3.05 to 2.56 Å.", "relaxation_energy_eV": {"HSE06": 1.28, "DD-r²SCAN": 1.34, "HISS": 1.41, "r²SCAN": 1.22}, "phonon_energy_meV": {"HSE06": 42, "DD-r²SCAN": 44, "HISS": 44, "r²SCAN": 42}, "Huang_Rhys_factor": {"HSE06": 27.0, "DD-r²SCAN": 27.0, "HISS": 29.0, "r²SCAN": 26.0}}, {"charge": -3, "net_spin_μB": 1, "structure_in_HSE06": "One O lies between the sites, with 2 Si at 1.74 Å and 1 H at 2.24 Å. One H lies between the sites, with 2 Si at 1.61 to 1.64 Å. A 3-fold site of N is empty, 1.55 Å from the O and 1.34 Å from the H. Those two atoms are 2.24 Å apart. Of the host's other atoms, these have drawn together: Si–Si from 3.05 to 2.56 Å and Si–Si from 3.05 to 2.49 Å.", "relaxation_is_a_rough_one_from_an_extended_curve_in": "HSE06 and r²SCAN", "relaxation_energy_eV": {"HSE06": 1.29, "DD-r²SCAN": 1.38, "HISS": 1.4, "r²SCAN": 1.24}, "phonon_energy_meV": {"HSE06": 40, "DD-r²SCAN": 41, "HISS": 41, "r²SCAN": 40}, "Huang_Rhys_factor": {"HSE06": 29.0, "DD-r²SCAN": 30.0, "HISS": 30.0, "r²SCAN": 28.0}}], "electron_capture": {"reaction": "O_N–H_i(-2) + e⁻ → O_N–H_i(-3)", "centre": "repulsive", "energy_released_eV": {"HSE06": 0.22, "DD-r²SCAN": 0.83, "HISS": 0.42, "r²SCAN": 0.18}, "barrier_on_the_curves_eV": {"DD-r²SCAN": 0.06}, "Marcus's_barrier_eV": {"HSE06": 0.22, "DD-r²SCAN": 0.05, "HISS": 0.17, "r²SCAN": 0.23}, "absorbed_light_that_frees_the_carrier_eV": {"HSE06": 1.5, "DD-r²SCAN": 2.18, "HISS": 1.82, "r²SCAN": 1.4}, "doubts_on_the_cross_section": "A point charge overstates the repulsion of so heavy or weakly screened a carrier.", "direct_multiphonon_cross_section_at_300_K_cm²": {"HSE06": 4.3e-24, "DD-r²SCAN": 3.2e-21, "HISS": 2.4e-23, "r²SCAN": 3e-24}, "its_range_among_the_hybrids_in_decades": 2.9, "in_HSE06": {"coupling_eV_per_u½Å": 0.016, "coupling_taken_at": "O_N–H_i(-3)", "Sommerfeld_factor_at_300_K": 1.1e-05, "coefficient_at_300_K_cm³_per_s": 5.9e-17, "cross_section_cm²": {"150 K": "under 1e-24", "450 K": 1.7e-22}, "its_activation_energy_near_300_K_eV": 0.26}}, "hole_capture": {"reaction": "O_N–H_i(-3) + h⁺ → O_N–H_i(-2)", "centre": "attractive", "energy_released_eV": {"HSE06": 5.54, "DD-r²SCAN": 6.12, "HISS": 6.21, "r²SCAN": 4.81}, "barrier_rests_on_an_extended_curve_in": "HSE06, DD-r²SCAN, HISS and r²SCAN", "barrier_on_the_curves_eV": {"HSE06": "over 2.5", "DD-r²SCAN": "over 2.5", "HISS": "over 2.5", "r²SCAN": "over 2.5"}, "Marcus's_barrier_eV": {"HSE06": "over 2.5", "DD-r²SCAN": "over 2.5", "HISS": "over 2.5", "r²SCAN": "over 2.5"}, "emitted_light_eV": {"HSE06": 4.26, "DD-r²SCAN": 4.77, "HISS": 4.8, "r²SCAN": 3.59}, "its_width_at_0_K_eV": {"HSE06": 0.58, "DD-r²SCAN": 0.59, "HISS": 0.6, "r²SCAN": 0.57}, "doubts_on_the_cross_section": "In HSE06 the capture releases over three times its relaxation energy, where one vibration gives far too little, and other routes usually take over. An attractive centre often captures much faster through its hydrogen-like states.", "direct_multiphonon_cross_section_at_300_K_cm²": {"HSE06": "under 1e-24", "DD-r²SCAN": "under 1e-24", "HISS": "under 1e-24", "r²SCAN": "under 1e-24"}, "in_HSE06": {"coupling_eV_per_u½Å": 0.015, "coupling_taken_at": "O_N–H_i(-3)", "Sommerfeld_factor_at_300_K": 62.0}}, "agreement_between_methods": {"the_level_lies": {"in the gap's upper half": "HSE06, DD-r²SCAN, HISS and r²SCAN"}, "the_lower_barrier_on_the_curves_is": {"the electron's": "HSE06, DD-r²SCAN, HISS and r²SCAN"}, "the_electron's_capture_is": {"not inverted": "HSE06, DD-r²SCAN, HISS and r²SCAN"}, "the_hole's_capture_is": {"inverted": "HSE06, DD-r²SCAN, HISS and r²SCAN"}, "range_of_λ_among_the_hybrids_as_percent_of_its_mean": 9}, "atoms_in_HSE06": {"orbital_that_takes_the_carrier": "By Löwdin's projections at x = 0.5 and one k-point, which can make like atoms differ, it has 26% on Si2 (mostly p), 17% on Si3 (mostly p), 15% on Si1 (mostly p), 6% on N4 (mostly p) and 6% on O1 (mostly p), and 3% on the half of the atoms that is furthest from the defect.", "bonds_and_near_distances_that_change_most_Å_from_-2_to_-3": ["Si2–Si3 2.99 → 2.58", "Si2–N4 1.844 → 1.958", "Si2–N3 1.746 → 1.852", "Si3–N5 1.751 → 1.849", "Si2–Si1 2.555 → 2.486", "Si2–O1 1.682 → 1.742", "Si1–N2 1.898 → 1.940"], "columns": "atom | place at x = 0, in Å from the defect's middle | move to x = 1, in Å | moments at x = 0 and 1, in μB | Bader charges likewise", "nearest_atoms": ["O1 | 1.12 0.14 0.00 | 0.15 -0.19 -0.03 | 0.00 0.06 | -1.67 -1.66", "H1 | -0.95 -0.29 -0.52 | 0.05 -0.08 0.03 | 0.00 0.01 | -0.79 -0.80", "Si1 | 0.03 -1.14 0.52 | 0.06 -0.08 -0.02 | 0.00 0.15 | 2.91 2.77", "Si2 | 0.00 0.93 -0.98 | 0.02 -0.01 0.22 | 0.00 0.22 | 3.17 2.78", "Si3 | -0.28 0.91 2.00 | 0.02 0.05 -0.20 | 0.00 0.17 | 1.94 1.76", "N1 | -3.12 -0.28 -0.94 | 0.01 0.01 0.00 | 0.00 0.00 | -2.39 -2.39", "N2 | -1.56 -2.17 0.55 | -0.01 -0.05 0.00 | 0.00 0.03 | -2.35 -2.35", "N3 | -0.04 0.13 -2.53 | 0.00 0.02 0.09 | 0.00 0.00 | -2.40 -2.38", "N4 | -1.49 2.02 -0.89 | -0.06 0.05 -0.07 | 0.00 0.07 | -2.35 -2.34", "N5 | -0.19 0.14 3.58 | 0.01 0.03 -0.10 | 0.00 0.02 | -2.42 -2.40"]}, "curves_in_HSE06": {"columns": "x | Q in u½Å | the cell's energy in eV above its own minimum, of O_N–H_i(-2) | of O_N–H_i(-3). Brackets mark a point that the curve leaves out, as one charge's electrons are changing their state there or before it, and a dash one that wasn't obtained.", "points": ["-1.36 | -3.32 | 2.604 | –", "-1.01 | -2.46 | 1.405 | –", "-0.67 | -1.63 | 0.608 | –", "-0.34 | -0.83 | 0.153 | (1.537)", "0.00 | 0.00 | 0.000 | (1.039)", "0.25 | 0.61 | 0.077 | 0.621", "0.50 | 1.22 | 0.297 | 0.283", "0.75 | 1.83 | 0.636 | 0.071", "1.00 | 2.44 | 1.074 | 0.000", "1.35 | 3.30 | 1.830 | 0.137", "1.73 | 4.23 | 2.864 | 0.629", "2.06 | 5.04 | 4.057 | 1.470", "2.35 | 5.73 | (5.471) | 2.662"]}, "host_crystal": {"primitive_cell_Å": ["0.0000 0.0000 -2.9061", "3.8027 -6.5865 0.0000", "-7.6055 0.0000 0.0000"], "supercell_matrix": [[0, 2, 1], [0, 1, -1], [-4, -1, 0]], "nearest_image_Å": 13.2, "means_over_directions_in_r²SCAN": {"optical_permittivity": 4.02, "static_permittivity": 7.75, "mean_longitudinal_optical_phonon_meV": 130}, "masses_of_one_band_and_valley_in_HSE06": {"electron": {"density_of_states": 0.71, "harmonic_mean": 0.47}, "hole": {"density_of_states": 1.0, "harmonic_mean": 0.96}}}, "notes_on_the_results": {"notes_with_values_in_HSE06_unless_they_name_another_method": ["This O_N–H_i(-2) lies 0.04 eV above the lowest that was found at that charge. The level between the two charges' lowest states is at 5.58 eV from the valence band's edge.", "In O_N–H_i(-2), O has left its site.", "In O_N–H_i(-3), O has left its site.", "O_N–H_i(-3) is never the lowest charge (a negative U), by at least 0.16 eV: -2 and -4 are equal at 5.43 eV from the valence band's edge.", "In the search for starts this pair at -2 lay above its separated parts at every Fermi level, so there it isn't bound, and would last only while they can't move.", "When the lowest O_N–H_i(-2) was given an electron, it relaxed to a state 0.17 eV above the lowest O_N–H_i(-3)."]}, "run_times": ["HSE06 relaxation and search for lower electronic states in our DFT code, 4 runs (169 atoms): 19 to 52 s each on one H100.", "HSE06 in our DFT code: both charges' relaxations, the points of both curves, and the searches for lower electronic states (169 atoms): 124 s on one H100.", "HSE06 relaxation of the perfect supercell, and band edges in the primitive cell, in our DFT code (168 atoms): 12 s on one H200.", "HSE06 electron–phonon couplings with the band edges in our DFT code (169 atoms): 111 s on one H100.", "DD-r²SCAN in our DFT code: both charges' relaxations, the points of both curves, and the searches for lower electronic states (169 atoms): 192 s on one H100.", "DD-r²SCAN relaxation of the perfect supercell, and band edges in the primitive cell, in our DFT code (168 atoms): 16 s on one H200.", "HISS in our DFT code: both charges' relaxations, the points of both curves, and the searches for lower electronic states (169 atoms): 170 s on one H100.", "HISS relaxation of the perfect supercell, and band edges in the primitive cell, in our DFT code (168 atoms): 27 s on one H200.", "r²SCAN in our DFT code: both charges' relaxations, the points of both curves, and the searches for lower electronic states (169 atoms): 545 s on 32 vCPUs (Intel Xeon 6975P-C).", "r²SCAN relaxation of the perfect supercell, and band edges in the primitive cell, in our DFT code (168 atoms): 9 s on 32 vCPUs (AMD EPYC)."]}